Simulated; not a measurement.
{"formula": "SrCa2MoN4", "space_group": "Pbca", "property": "spin–orbit splittings at the band edges", "method": {"name": "r²SCAN with spin–orbit coupling", "program": "dft", "known_error": "In our tests on 11 semiconductors with no atom heavier than tellurium, r²SCAN's split-off energies were typically 5% under the measured ones (in Carrier and Wei, arXiv:cond-mat/0403409), while its gaps are usually too narrow, and its spin splittings have had only one test against measurement (Sakano et al., arXiv:1205.3005)."}, "notes": ["The bands, and so the gap, were made self-consistent with spin–orbit coupling, with no atom moved.", "The crystal has an inversion, which with time reversal keeps every level twofold, so no band's spins are split.", "Coordinates of k are in the reciprocal axes of the conventional cell.", "The remaining notes are on the crystal's structure and ground state.", "The gap in r²SCAN is typically 20 to 30% too narrow, by our tests."], "values": {"r²SCAN_gap_without_the_coupling_eV": 2.77, "r²SCAN_gap_with_the_coupling_eV": 2.76, "valence_top_at": "near k = (0.17, 0, 0.17)", "conduction_bottom_at": "near k = (0, 0.33, 0)", "valence_spin_splitting_meV": 0, "valence_spin_splitting_coefficient_α_eV_Å": 0, "conduction_spin_splitting_meV": 0, "conduction_spin_splitting_coefficient_α_eV_Å": 0}, "structure": {"cell": {"a": 9.259, "b": 11.297, "c": 10.113}, "sites": [["Sr", "8c", 0.1895, 0.1181, 0.2223], ["Ca", "8c", 0.0279, 0.102, 0.6224], ["Ca", "8c", 0.1312, 0.6386, 0.5324], ["Mo", "8c", 0.1918, 0.1118, 0.8985], ["N", "8c", 0.0541, 0.0041, 0.8392], ["N", "8c", 0.1065, 0.2309, 0.9984], ["N", "8c", 0.1826, 0.527, 0.0066], ["N", "8c", 0.2062, 0.6733, 0.757]], "relaxed_in": "r²SCAN", "starting_structure": "a guess, made by putting other elements into another crystal's structure, and relaxing or resizing it with learned potentials"}, "ground_state": {"method": "r²SCAN", "program": "dft", "energy_above_hull_meV_per_atom": 0, "magnetic_order": "none"}, "notes_on_the_results": {"notes": ["Without the coupling, neither edge is a threefold level that lies clear of the other bands, so no split-off energy is given."]}, "run_times": {"this_property": ["r²SCAN+SOC single point with band energies (64 atoms, 12 k-points, with a search for the band edges over many further k-points): 1.7 min on 16 vCPUs (AMD EPYC)."]}}